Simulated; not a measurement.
{"formula": "Ta3Ru", "space_group": "Cmcm", "property": "optical response and colour of a metal", "method": {"name": "r²SCAN", "program": "dft", "known_error": "In our tests on 21 metals, its reflectance near 633 nm missed the measured one by 4 percentage points in the median, but by 19 to 28 in copper, TiN and AuAl₂, and in an earlier test by 38 in VN."}, "notes": ["The spectrum is that of independent particles, without local fields or spin–orbit coupling. The free electrons' damping isn't calculated, but taken as 0.1 eV. The transitions between bands are smeared by 0.1 eV, and their lifetimes, which would smooth peaks and dips, are left out.", "A reflectance is a flat surface's at normal incidence, and the colour is that of its mirror reflection in daylight. They and ε are means over polarisations. The film is free-standing and has that mean ε, and the sunlight is AM1.5G. The sphere is far smaller than the wavelength, and a value for a range is a mean over photon energy.", "The lowest plasmon is taken as the first energy at which ε₁ rises through zero with an ε₂ under 2, or under 5 if that zero is sharp. The strongest peak of energy loss can lie far higher. Over 8 eV ε₁ often grazes zero, so the plasmon can be many eV wide, and another zero could have counted. Its energy hasn't been tested against measurement."], "values": {"unscreened_plasma_energy_of_free_electrons_eV": 4.88, "least_unscreened_plasma_energy_over_polarisations_eV": 4.29, "polarisation_of_plasmon_and_onset": "along c", "lowest_plasmon_eV": 15.58, "interband_onset_eV": null, "reflectance_percent": {"450 nm": 61, "550 nm": 63, "633 nm": 65, "650 nm": 65}, "permittivity_at_633_nm": {"ε1": -5.7, "ε2": 34}, "interband_ε2": {"0.5 eV": 75, "0.75 eV": 58, "1 eV": 52, "1.25 eV": 49, "1.5 eV": 44, "2 eV": 33, "3 eV": 18, "5 eV": 14}, "plasmonic_quality_−ε1/ε2_at_633_nm": 0.17, "colour_CIELAB": {"L*": 84, "a*": 0, "b*": 3, "C*": 3}, "sunlight_absorbed_by_an_opaque_piece_percent": 34, "daylight_through_a_10_nm_film_percent": 14, "width_of_hyperbolic_range_eV": 0.0, "absorption_of_a_small_sphere_in_water_um2_per_um3": {"400 to 700 nm": 11, "700 to 1350 nm": 3.2}, "mean_interband_ε2_from_800_to_2500_nm": 54}, "structure": {"cell": {"a": 6.477, "b": 9.064, "c": 4.553}, "sites": [["Ta", "4c", 0, 0.1224, 0.25], ["Ta", "8g", 0.2462, 0.3754, 0.25], ["Ru", "4c", 0, 0.6254, 0.25]], "relaxed_in": "r²SCAN", "starting_structure": "a calculated one from the Alexandria database"}, "ground_state": {"method": "r²SCAN", "program": "dft", "energy_above_hull_meV_per_atom": 38, "magnetic_order": "none"}, "notes_on_the_results": {"notes": ["The free electrons' plasma energy is 4.88 eV (5.0 along a, 4.3 along b and 5.3 along c). The plasmon is given for light polarised along c, where the crystal conducts best. That polarisation's ε₁ first rises through zero at 4.67 eV, but with an ε₂ of 13 that is too damped to count as a plasmon. The lowest zero that is sharp, or has little loss, is the plasmon at 15.58 eV.", "Up to 8 eV, the mean ε₂ of the transitions between bands has a local peak of 15 at 5.3 eV. For light polarised along c, the ε₂ of the transitions between bands is already over 1 at 0.3 eV, the lowest energy that is looked at, so no onset is given. A clear window, in which it stays under 1 just above the plasmon, is looked for only where the plasmon lies under 5 eV.", "At 633 nm, depending on the polarisation, it reflects 68% along a, 64% along b and 63% along c, a contrast of 5 points.", "The absorption of a small sphere of it in water has no strong, clear peak between 0.5 and 5 eV, but rises to 36 μm² per μm³ by 5 eV. The sphere's plasmon needs ε₁ near −3.5 and a small ε₂.", "From 0.65 eV to 1.42 eV, ε₁ is negative for one polarisation and positive for another, and that is the widest of several such stretches. But to count as hyperbolic it has to be larger in size than ε₂ in both, and no such range is 0.05 eV wide. Within that stretch it comes nearest at 0.91 eV, where ε is 0.73 + 48i along a, 13 + 63i along b and −26 + 56i along c.", "The remaining notes are on the crystal's structure and ground state.", "The crystal lies 38 meV per atom above another structure of this formula, one from Alexandria in space group P4/mmm."]}, "run_times": {"this_property": ["r²SCAN single point with independent-particle optics (8 atoms, 480 k-points, 240-point k-mesh for the optics, 137 bands, k·p interpolation between the k-points): 2.8 min on 4 vCPUs (Intel Xeon)."]}}